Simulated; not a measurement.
{"material": "amorphous Hf₅₈La₂₈Si₈Ba₆ oxide", "nominal_atomic_percent": {"Ba": 2.14, "Hf": 20.71, "La": 10.0, "O": 64.29, "Si": 2.86}, "how_its_cells_were_made": "The learned potential PET-MAD-S 1.6 cooled 6 melts of about 100 atoms (starting temperature 4200 to 4400 K) at 92 to 97 K/ps, with its pressure corrected to DFT's, to 45% of their starting temperature, and then to 300 K in a few ps. VASP, in r²SCAN+rVV10 without spin, then relaxed each glass's atoms and volume at 0 K. Springs kept the hot anions from pairing. So fast a quench leaves more disorder than a real glass has, and the composition may really crystallise or unmix.", "cells": 6, "density": {"method": "The volume that VASP's r²SCAN+rVV10 gave after the learned potential's quench.", "known_error": "It was 4% from the measured density (root mean square) in 45 oxide glasses and dense films.", "g_per_cm3": 7.6}, "thermal_conductivity": {"method": "Calculated by the harmonic theory of Allen and Feldman, in r²SCAN+rVV10 without spin, by our plane-wave PAW DFT code. That relaxed each cell's atoms again at its volume, to 0.003 eV/Å, and found its force constants by perturbation theory, at 500 eV and Γ. They were interpolated to 4×4×4 wavevectors, with the long-ranged forces of the Born charges. A mode's diffusivity sums its couplings to the others by the heat flux, and we gave that sum's delta function a Gaussian's standard deviation of 1 meV, which is four spacings of the lower half of the modes. The modes have Bose–Einstein statistics, and the structure is frozen at every temperature. Anharmonicity, the long free paths of sound waves, any electrons' heat and a film's interfaces are left out.", "known_error": "It usually reads low, and it failed its check on films. For about 55 bulk oxide glasses at room temperature, it gave a median 0.8 of the measured value, and 0.65 to 1.1 for eight in ten. About a quarter of those were measured as diffusivities, which we multiplied by our own heat capacities. For 19 oxide and nitride films the median was 0.8 too, but that range was 0.5 to 1.6, and it predicted the changes between one laboratory's films no better than assuming none. In–Zn and In–Ga–Zn oxides read 0.45 to 0.75, and no oxide of Hf or Zr could be checked. Other temperatures are nearly unchecked, and the cold values can be much lower still, as Si₃N₄'s was at 100 K.", "numerical_tests": "In tests on three to fourteen oxide cells each, other k-points, a higher cutoff or HSE06 moved the value at 300 K by under 2%. Twice the atoms moved Al₂O₃'s by 2%, and SiO₂'s by −1 ± 8%. VASP's force constants, with our own sum, agreed within 3% in two cells.", "at_300_k_w_per_m_k": 0.693, "its_standard_error_over_the_cells": 0.008, "by_cell_at_300_k_w_per_m_k": {"1": 0.703, "2": 0.717, "3": 0.668, "4": 0.667, "5": 0.701, "6": 0.704}, "thermal_diffusivity_at_300_k_mm2_per_s": 0.306, "by_temperature_w_per_m_k": {"100 K": 0.374, "150 K": 0.497, "200 K": 0.586, "250 K": 0.649, "300 K": 0.693, "400 K": 0.747, "500 K": 0.777, "600 K": 0.794}}, "minimum_thermal_conductivity": {"method": "Cahill and Pohl's formula, for comparison, with the speeds of sound from Voigt's averages of VASP's r²SCAN+rVV10 elastic constants. For those a learned potential proposed how the ions follow a strain.", "known_error": "For about 75 oxides and nitrides, the value at 300 K was a median 1.0 times the measured one, and 0.7 to 1.6 for eight in ten. Such cells' Young's moduli average about a fifth under the measured ones, so the speeds are probably a tenth low.", "longitudinal_and_transverse_speeds_km_per_s": [4.47, 2.35], "at_300_k_w_per_m_k": 0.8, "at_high_temperature_w_per_m_k": 0.87}, "thermodynamics": {"method": "Our harmonic sums over the same r²SCAN+rVV10 modes of our DFT code, at constant volume.", "known_error": "They weren't checked against measurements. They leave out anharmonicity, expansion, the glass transition and the configurational entropy.", "heat_capacity_j_per_g_k": {"100 K": 0.137, "150 K": 0.196, "200 K": 0.241, "250 K": 0.274, "300 K": 0.298, "400 K": 0.328, "500 K": 0.345, "600 K": 0.356}, "vibrational_entropy_at_300_k_j_per_k_and_mole_of_atoms": 22.2, "zero_point_energy_mev_per_atom": 64.2}, "vibrations": {"method": "Our sums over the same harmonic r²SCAN+rVV10 modes and Allen–Feldman diffusivities of our DFT code, with the cells pooled. A participation ratio is 1 where all atoms share a mode's energy equally.", "known_error": "They weren't checked against measurements. In four cells of various glasses, VASP's wavenumbers agreed within about 5 cm⁻¹ (root mean square). So small a cell describes the lowest band poorly, and overstates a localised mode's participation ratio.", "columns": ["per cent of the modes", "their mean diffusivity in mm²/s", "per cent of the conductivity at 300 K", "their mean participation ratio at Γ", "per cent of the infrared intensity at Γ, by the Born charges of every cell"], "by_wavenumber_per_cm": {"0 to 100": [13.0, 0.479, 25.9, 0.23, 1.5], "100 to 200": [20.8, 0.321, 27.0, 0.31, 7.3], "200 to 300": [15.4, 0.235, 13.6, 0.34, 18.1], "300 to 400": [13.4, 0.276, 12.4, 0.31, 28.5], "400 to 500": [12.6, 0.279, 10.2, 0.29, 16.8], "500 to 600": [11.0, 0.262, 7.0, 0.26, 13.0], "600 to 700": [5.9, 0.245, 2.9, 0.21, 4.9], "700 to 800": [4.0, 0.118, 0.8, 0.11, 2.6], "800 to 900": [1.8, 0.036, 0.1, 0.04, 2.7], "900 to 1000": [1.7, 0.061, 0.1, 0.04, 3.6], "1000 to 1100": [0.4, 0.045, 0.0, 0.03, 1.0]}}, "dielectric_response": {"method": "Perturbation theory in r²SCAN+rVV10 by our DFT code, on a shifted 2×2×2 mesh, with the ions' part from the harmonic modes at Γ. One soft mode can dominate that part in a cell, so these are medians over every cell.", "known_error": "These weren't themselves checked against measurements. In 356 oxide cells both constants were a median 2% above those of a method in VASP, whose static constant erred by about 25% against measured oxides. That one was 1.6 to 1.8 times too high for five of nine films with much La or Zr, and only 0.4 to 0.6 of the four highest measured constants, those of Nb₂O₅, SrTa₂O₆, LaLuO₃ and a bismuth borate.", "electronic_dielectric_constant": 4.03, "static_dielectric_constant": 19.7, "mean_born_charges_e": {"Ba": 2.83, "Hf": 4.78, "La": 4.21, "O": -2.43, "Si": 3.35}}, "run_times": ["r²SCAN+rVV10 relaxation, perturbation theory with a field and Allen–Feldman sums in our DFT code, 6 runs (98 to 101 atoms): 841 to 953 s each on 16 vCPUs (AMD EPYC)."]}